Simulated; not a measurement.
{"formula": "Cs3Sn2Cl7", "space_group": "I4/mmm", "property": "electric field gradients and quadrupole couplings", "method": {"name": "r²SCAN+rVV10", "program": "dft", "known_error": "In our tests on 74 crystals, 83 quadrupole couplings of various elements lay typically 10% from the measured ones, and within 25% four times in five, though small ones can be far off."}, "notes": ["The gradients are for atoms at rest. Vzz is the tensor's principal value of largest size. A coupling is the size of eQVzz/h, for the isotope's tabulated quadrupole moment Q (Stone, IAEA, INDC(NDS)-0833, 2021). A site's number counts its element's sites in the structure's order.", "Spin–orbit coupling is left out, which can move the gradients at and beside Sn. In our tests it moved some heavy elements' by next to nothing, and Bi's in Bi₂Se₃ by over half.", "The remaining notes are on the crystal's structure and ground state.", "The gap of a halide in r²SCAN+rVV10 is typically 25 to 35% too narrow, by our tests.", "With spin–orbit coupling a gap in r²SCAN+rVV10 is usually too narrow, so it needn't be nearer the real one than the gap without."], "values": {"sites": {"Cs1": {"Vzz_1e21_V_per_m2": 1.3, "asymmetry": 0.0, "isotope": "133Cs", "quadrupole_coupling_size_MHz": 0.108, "highest_NQR_line_MHz": 0.023}, "Cs2": {"Vzz_1e21_V_per_m2": -3.51, "asymmetry": 0.0, "isotope": "133Cs", "quadrupole_coupling_size_MHz": 0.291, "highest_NQR_line_MHz": 0.062}, "Sn": {"Vzz_1e21_V_per_m2": -0.63, "asymmetry": 0.0}, "Cl1": {"Vzz_1e21_V_per_m2": 8.89, "asymmetry": 0.0, "Vzz_axis": "along c (towards a neighbouring Sn)", "isotope": "35Cl", "quadrupole_coupling_size_MHz": 17.6, "highest_NQR_line_MHz": 8.78}, "Cl2": {"Vzz_1e21_V_per_m2": 5.04, "asymmetry": 0.0, "Vzz_axis": "along c (towards a neighbouring Sn)", "isotope": "35Cl", "quadrupole_coupling_size_MHz": 9.96, "highest_NQR_line_MHz": 4.98}, "Cl3": {"Vzz_1e21_V_per_m2": 9.35, "asymmetry": 0.09, "Vzz_axis": "at right angles to c (towards a neighbouring Sn)", "isotope": "35Cl", "quadrupole_coupling_size_MHz": 18.5, "highest_NQR_line_MHz": 9.25}}}, "structure": {"cell": {"a": 5.513, "c": 28.03}, "sites": [["Cs", "2a", 0, 0, 0], ["Cs", "4e", 0, 0, 0.1806], ["Sn", "4e", 0, 0, 0.4], ["Cl", "2b", 0, 0, 0.5], ["Cl", "4e", 0, 0, 0.3014], ["Cl", "8g", 0, 0.5, 0.0959]], "relaxed_in": "r²SCAN+rVV10", "starting_structure": "a calculated one from the Alexandria database"}, "ground_state": {"method": "r²SCAN+rVV10", "program": "dft", "energy_above_hull_meV_per_atom": 26, "magnetic_order": "none"}, "notes_on_the_results": {"notes": ["By Löwdin's projections, Cl1's p orbital along the axis of Vzz holds 1.69 electrons, and the two across it 1.89 each on average; Cl2's p orbital along the axis of Vzz holds 1.74 electrons, and the two across it 1.88 each on average; Cl3's p orbital along the axis of Vzz holds 1.68 electrons, and the two across it 1.88 each on average. These counts move charge from anions to cations, so they compare only between sites with like neighbours, and to about 0.03 electron. In our tests such counts followed large changes of a gradient, but not always those of about 10%."]}, "run_times": {"this_property": ["r²SCAN+rVV10 single point with electric field gradients (12 atoms, 100 k-points): 22 s on 4 vCPUs (Intel Xeon).", "r²SCAN+rVV10 single point (12 atoms, 100 k-points): 30 s on 4 vCPUs (Intel Xeon).", "Together these used 3.5 vCPU-minutes."]}}